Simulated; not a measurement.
{"formula": "SnGeO3", "space_group": "P2_1/c", "property": "Bader charges", "method": {"name": "r²SCAN+rVV10, with Bader's analysis of the density", "program": "our DFT code", "known_error": "In our tests on over 100 crystals, our DFT code's and VASP's mean charges of an element differed by 0.01 e in the median, and by about 0.3 e at most, in perchlorates, where our DFT code's match a calculation with all the electrons."}, "notes": ["Sites are numbered by element in the order of the structure's list, and are given only where an element's atoms differ by 0.05 e or more.", "A Bader charge is not an oxidation state: in a salt it's usually smaller, and in an alloy it also counts how the atoms share the space.", "Our own script averages the atoms' charges, and gives any maximum of the density on a bond between two like atoms of a non-metal or metalloid to those atoms.", "The values leave out spin–orbit coupling.", "The remaining notes are on the crystal's structure and ground state.", "The gap in r²SCAN+rVV10 is typically 20 to 30% too narrow, by our tests."], "caution": "The crystal's structure or ground state is in some doubt; see the notes after the results.", "structure": {"cell": {"a": 6.874, "b": 9.084, "c": 5.8, "beta": 104.42}, "sites": [["Sn", "4e", 0.1307, 0.0793, 0.2857], ["Ge", "4e", 0.2852, 0.7367, 0.5172], ["O", "4e", 0.1024, 0.6236, 0.9642], ["O", "4e", 0.1573, 0.5687, 0.4745], ["O", "4e", 0.435, 0.7427, 0.8121]], "relaxed_in": "r²SCAN+rVV10", "starting_structure": "a calculated one from the Alexandria database"}, "values": {"mean_charges_e": {"Sn": 1.46, "Ge": 2.44, "O": -1.3}, "charges_of_unlike_sites_e": {"O1": -1.32, "O2": -1.31, "O3": -1.27}, "mean_basin_volumes_Å3": {"Sn": 26.9, "Ge": 8.0, "O": 16.6}}, "ground_state": {"method": "r²SCAN+rVV10", "program": "our DFT code", "energy_above_hull_meV_per_atom": 128, "magnetic_order": "none"}, "notes_on_the_results": {"notes": ["The basins leave out 3% of the cell, where the density is under 0.001 electrons per bohr³.", "The remaining notes are on the crystal's structure and ground state.", "Another structure of this formula, one from OQMD in space group R-3, lies 106 meV per atom below the crystal."]}, "run_times": {"this_property": ["Our DFT code, r²SCAN+rVV10 single point with Bader charges (20 atoms, 120 k-points): 16 s on 16 vCPUs (AMD EPYC)."]}}